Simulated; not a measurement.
{"formula": "CuB2O4", "space_group": "I-42d", "property": "relaxed structure and ground state", "method": {"name": "revPBE", "program": "dft", "in_general": "The crystal is relaxed with density functional theory in a plane-wave PAW code, using revPBE, a GGA functional, with spin. DFT starts from a learned potential's guess (PET-MAD or PET-OMat) where that lies near the starting structure, and from the starting structure too where the guess goes far. A few collinear magnetic orders are tried wherever a moment survives, and the relaxation keeps the starting symmetry unless such an order lowers it. All this is at 0 K, for perfectly ordered crystals, without zero-point energy, spin–orbit coupling, a Hubbard U or long-range dispersion forces."}, "values": {"volume_Å3_per_atom": 9.29, "density_g_per_cm3": 3.81, "formation_energy_eV_per_atom": -1.74, "band_gap_eV": 0.83, "least_direct_gap_eV": 0.83, "magnetic_order": "antiferromagnetic", "net_spin_moment_μB_per_formula_unit": 0.0, "largest_atomic_spin_moment_μB": 0.64}, "structure": {"cell": {"a": 11.668, "c": 5.733}, "sites": [["Cu", "4a", 0, 0, 0], ["Cu", "8d", 0.4183, 0.25, 0.125], ["B", "8d", 1.0004, 0.25, 0.125], ["B", "16e", 0.1476, 0.6854, 0.4471], ["O", "8d", 0.2524, 0.25, 0.125], ["O", "8d", 0.5847, 0.25, 0.125], ["O", "16e", 0.0691, 0.6603, 0.2465], ["O", "16e", 0.0741, 0.1869, 0.2952]], "relaxed_in": "revPBE", "starting_structure": "a measured one from the Crystallography Open Database", "before_relaxation": {"space_group": "I-42d", "cell": {"a": 11.484, "c": 5.62}, "sites": [["Cu", "4a", 0, 0, 0], ["Cu", "8d", 0.4185, 0.25, 0.125], ["B", "8d", 0.9989, 0.25, 0.125], ["B", "16e", 0.1484, 0.6838, 0.4492], ["O", "8d", 0.2528, 0.25, 0.125], ["O", "8d", 0.5827, 0.25, 0.125], ["O", "16e", 0.0708, 0.659, 0.2481], ["O", "16e", 0.0745, 0.189, 0.2956]]}}, "measured": ["Measured at an unlisted temperature: a = 11.484 Å and c = 5.620 Å (Martinez-Ripoll et al., Acta Crystallographica B, 1971; COD 9013890). The relaxed volume is 5.3% larger. In the measured cell, the relaxed fractional coordinates put every atom within 0.03 Å of its measured place."], "notes_on_the_results": {"notes": ["Relaxed CuB₂O₄: space group I-42d, 42 atoms in the primitive cell, 9.29 Å³ per atom, 3.81 g/cm³", "Neighbours: Cu1 has 4 O at 2.04 Å [CuO₄ square]. Cu2 has 4 O (2 at 1.94 and 2 at 2.03 Å) [CuO₄ square]. B1 and B2 have 4 O at 1.47 to 1.50 Å. O1, O2, O3 and O4 have 2 B at 1.47 to 1.50 Å (114 to 123° apart) and 1 Cu at 1.94 to 2.04 Å. The shortest Cu–Cu distance is 3.75 Å.", "Formation energy: −1.740 eV per atom, from fcc Cu (space group Fm-3m), α-rhombohedral B (space group R-3m) and O₂ molecules.", "Magnetism: undecided, since the lowest states are too close to rank with confidence. One has a net moment of 0.3 μB per formula unit, and the results here are for another, which is antiferromagnetic, with no net moment. Spins are opposed in half of the Cu1–Cu2 pairs at 3.75 Å and in all of the Cu2–Cu2 pairs at 4.57 Å. The spins form alternating (110) layers, 1.4 Å apart. The moments within atomic spheres, whose radii are about 0.4 of each atom's shortest bond and so grow with it, are Cu1 ±0.60, Cu2 ±0.64, O1 ±0.05, O2 ±0.05, O3 ±0.06, O4 ±0.07 μB.", "This is the lowest state found from 16 collinear starts. On the structure relaxed from parallel spins, rougher runs with fewer k-points give the states these energies in meV per Cu, by the share of pairs that are opposed: this order (half of Cu1–Cu2 at 3.75 Å, all of Cu2–Cu2 at 4.57 Å and none at 4.86 Å), −8.0; half of Cu1–Cu2 at 3.75 Å, half of Cu2–Cu2 at 4.57 Å and half at 4.86 Å, −7.7; half of Cu1–Cu2 at 3.75 Å, none of Cu2–Cu2 at 4.57 Å and none at 4.86 Å, −7.7; parallel, 0; all of Cu1–Cu2 at 3.75 Å, none of Cu2–Cu2 at 4.57 Å and none at 4.86 Å, +1.3. With the full k-points, and relaxed only where that promised a gain, this state lies 8.0 meV per Cu below parallel spins. Relaxing this order promised next to no gain, so its structure is the one to which the parallel start relaxed. The list leaves out further states, from −7.6 up.", "Band gap (revPBE): 0.83 eV, direct, at the zone-boundary point k = (1, 0, 0). The conduction bands are as low at the zone-boundary point k = (0.5, 0.5, 0), to within 0.01 eV. Here k is in the reciprocal axes of the conventional cell."]}, "run_times": {"this_calculation": ["The learned potential PET-MAD, first guess at the structure, which DFT may not use (42 atoms): 10 s on 4 vCPUs (AMD EPYC).", "revPBE single point, 5 runs (42 atoms): from 22 s (45 k-points, light settings) to 44 s (48 k-points, spin-polarised, light settings) on 4 vCPUs, summing to 2.9 min.", "revPBE single point, 18 runs (spin-polarised): from 7 s (42 atoms, 45 k-points, light settings) to 2.8 min (84 atoms, 48 k-points, light settings) on 16 vCPUs, summing to 12 min.", "revPBE relaxation (42 atoms, 45 k-points, spin-polarised, 6 steps): 29 s on 16 vCPUs (Intel Xeon).", "revPBE single point with band energies, 2 runs (42 atoms, 160 k-points, spin-polarised): 49 s (bands at 18 k-points) and 1.7 min (bands at 110 k-points) on 16 vCPUs (AMD EPYC).", "Together these used 4.3 vCPU-hours."]}}